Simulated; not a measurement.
{"formula": "Ba6P2N", "space_group": "P2_1/c", "property": "electric field gradients and quadrupole couplings", "method": {"name": "r²SCAN+rVV10", "program": "dft", "known_error": "In our tests on 74 crystals, none a known magnet or with a U, 83 quadrupole couplings lay typically 10% from the measured ones, but small ones can be far off, and in four salts with nearly degenerate d orbitals Fe's Mössbauer splittings were mostly 1.6 to 3 times too large."}, "notes": ["The gradients are for atoms at rest. Vzz is the tensor's principal value of largest size. A coupling is the size of eQVzz/h, for the isotope's tabulated quadrupole moment Q (Stone, IAEA, INDC(NDS)-0833, 2021). A site's number counts its element's sites in the structure's order.", "The remaining notes are on the crystal's structure and ground state.", "r²SCAN+rVV10 can choose the wrong magnetic order, or give one to a crystal that really has none."], "caution": "Some of these results are doubtful; see the notes after them.", "structure": {"cell": {"a": 7.344, "b": 8.719, "c": 12.109, "beta": 124.95}, "sites": [["Ba", "4e", 0.1231, 0.0397, 0.2483], ["Ba", "4e", 0.2056, 0.7049, 0.0593], ["Ba", "4e", 0.3693, 0.1527, 0.0565], ["P", "4e", 0.3029, 0.1153, 0.7437], ["N", "2a", 0, 0, 0]], "relaxed_in": "r²SCAN+rVV10", "starting_structure": "a calculated one from the Alexandria database"}, "values": {"sites": {"Ba1": {"Vzz_1e21_V_per_m2": -8.06, "asymmetry": 0.95, "isotope": "137Ba", "quadrupole_coupling_size_MHz": 46.0, "highest_NQR_line_MHz": 26.3}, "Ba2": {"Vzz_1e21_V_per_m2": 16.4, "asymmetry": 0.56, "isotope": "137Ba", "quadrupole_coupling_size_MHz": 93.3, "highest_NQR_line_MHz": 49.0}, "Ba3": {"Vzz_1e21_V_per_m2": -9.52, "asymmetry": 0.68, "isotope": "137Ba", "quadrupole_coupling_size_MHz": 54.3, "highest_NQR_line_MHz": 29.2}, "P": {"Vzz_1e21_V_per_m2": -1.77, "asymmetry": 0.95}, "N": {"Vzz_1e21_V_per_m2": 1.19, "asymmetry": 0.97, "Vzz_axis": "at 80° to its shortest bond (to Ba)", "isotope": "14N", "quadrupole_coupling_size_MHz": 0.586, "highest_NQR_line_MHz": 0.581}}}, "ground_state": {"method": "r²SCAN+rVV10", "program": "dft", "energy_above_hull_meV_per_atom": 16, "magnetic_order": "ferromagnetic", "kind_of_order_is_decided_in_this_method": false}, "notes_on_the_results": {"notes": ["By Löwdin's projections, N's p orbital along the axis of Vzz holds 1.36 electrons, and the two across it 1.38 each on average. These counts move charge from anions to cations, so they compare only between sites with like neighbours, and to about 0.03 electron. In our tests an imbalance of under 0.2 electron followed the gradient poorly.", "The gradients are those of the magnetic state, whose order, uneven filling of the orbitals or slight distortion can give a site a gradient or an asymmetry that the structure's symmetry forbids. Where it makes a site's atoms differ, the largest is given. Vzz runs from −8.06 to −7.51 at Ba1, from −9.52 to −8.32 at Ba3 and from −1.77 to −1.71 at P. An NQR line leaves out the hyperfine field of that order, which would split it.", "Where the asymmetry is near 1, Vzz's sign and axis say little.", "The remaining notes are on the crystal's structure and ground state.", "A distortion to a lower symmetry shifts atoms by up to 0.03 Å, which is averaged out in the structure that is given.", "In r²SCAN+rVV10, a gap as narrow as this crystal's is often half the real one, or less."]}, "run_times": {"this_property": ["r²SCAN+rVV10 single point with electric field gradients (18 atoms, 60 k-points, spin-polarised): 1.7 min on 16 vCPUs (AMD EPYC).", "r²SCAN+rVV10 single point (18 atoms, 60 k-points, spin-polarised): 2.1 min on 16 vCPUs (AMD EPYC).", "Together these used 60 vCPU-minutes."]}}